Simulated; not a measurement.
{"formula": "SrSeO3", "space_group": "P2_1/m", "property": "Seebeck coefficient against doping and temperature", "of": {"carriers": "electrons"}, "method": {"name": "Boltzmann equation at a constant relaxation time, on HSE06's bands with spin–orbit coupling, as our own script fitted them to its levels and r²SCAN's", "program": "The DFT code and BoltzTraP2 26.3.1"}, "notes": ["BoltzTraP2 interpolated the bands from 301 k-points that symmetry leaves distinct, and misses further points near the edges by about 1 meV.", "Each mass is that of one parabolic band with as many electrons and the same conductivity or Seebeck coefficient.", "The values without an axis are for grains of all orientations side by side. In so low a symmetry the axes are the conductivity's principal ones, which are found anew at each doping and temperature.", "While one sign of carrier conducts, the coefficient depends on how the relaxation time changes with energy, and not on its length. The second set of values has scattering in proportion to the density of states, which in doped crystals missed measurements by more, nearly always falling short, and sometimes had the wrong sign.", "Doping only moves the Fermi level in the static crystal's bands, which is crude at 10²¹ per cm³. Phonon drag and polarons are left out, and whether the crystal can be so doped or so heated isn't calculated.", "The remaining notes are on the crystal's structure and ground state.", "The gap in r²SCAN is typically 20 to 30% too narrow, by our tests."], "caution": "Some of these results are doubtful; see the notes after them.", "structure": {"cell": {"a": 4.469, "b": 5.476, "c": 6.55, "beta": 107.23}, "sites": [["Sr", "2e", 0.1563, 0.25, 0.2997], ["Se", "2e", 0.4326, 0.25, 0.8422], ["O", "2e", 0.8275, 0.25, 0.8899], ["O", "4f", 0.3222, 0.0103, 0.6708]], "relaxed_in": "r²SCAN", "starting_structure": "a measured one from the Crystallography Open Database"}, "values": {"net_doping_per_cm3": [1e+18, 1e+19, 1e+20, 1e+21], "seebeck_coefficient_microvolt_per_K": {"300 K": [-615, -417, -230, -87], "600 K": [-715, -517, -322, -142], "900 K": [-762, -564, -367, -176]}, "seebeck_coefficient_with_scattering_by_density_of_states_microvolt_per_K": {"300 K": [-537, -340, -156, -64], "600 K": [-658, -460, -268, -121], "900 K": [-726, -528, -332, -159]}, "seebeck_coefficient_by_axis_microvolt_per_K": {"best conducting": {"300 K": [-618, -421, -233, -85], "600 K": [-712, -514, -317, -133], "900 K": [-751, -553, -355, -161]}, "second": {"300 K": [-608, -411, -222, -92], "600 K": [-723, -525, -330, -160], "900 K": [-783, -585, -388, -202]}, "third": {"300 K": [-617, -420, -234, -85], "600 K": [-712, -514, -318, -130], "900 K": [-750, -551, -354, -158]}}, "conductivity_over_relaxation_time_1e18_per_ohm_m_s": {"300 K": [0.018, 0.18, 1.7, 13], "600 K": [0.014, 0.14, 1.4, 12], "900 K": [0.012, 0.12, 1.2, 11]}, "conductivity_over_relaxation_time_by_axis_1e18_per_ohm_m_s": {"best conducting": {"300 K": [0.027, 0.27, 2.6, 20], "600 K": [0.022, 0.22, 2.1, 18], "900 K": [0.019, 0.18, 1.8, 17]}, "second": {"300 K": [0.018, 0.18, 1.7, 12], "600 K": [0.014, 0.14, 1.4, 12], "900 K": [0.013, 0.13, 1.3, 13]}, "third": {"300 K": [0.0083, 0.083, 0.79, 6.2], "600 K": [0.0066, 0.066, 0.64, 5.6], "900 K": [0.0056, 0.056, 0.56, 5.0]}}, "fermi_level_above_the_conduction_band_bottom_eV": {"300 K": [-0.12, -0.06, 0.01, 0.11], "600 K": [-0.31, -0.19, -0.06, 0.09], "900 K": [-0.51, -0.33, -0.15, 0.06]}, "conductivity_mass_in_electron_masses": {"300 K": [1.6, 1.6, 1.7, 2.2], "600 K": [2.0, 2.0, 2.1, 2.3], "900 K": [2.3, 2.3, 2.3, 2.5]}, "seebeck_mass_in_electron_masses": {"300 K": [2.6, 2.6, 2.7, 3.1], "600 K": [2.8, 2.8, 2.8, 2.8], "900 K": [2.7, 2.7, 2.7, 2.6]}, "highest_power_factor_over_relaxation_time_1e10_W_per_m_K2_s": {"300 K": 11, "600 K": 25, "900 K": 35}, "doping_at_that_power_factor_per_cm3": {"300 K": 4e+20, "600 K": 8e+20, "900 K": 1e+21}, "seebeck_coefficient_at_that_power_factor_microvolt_per_K": {"300 K": -139, "600 K": -161, "900 K": -176}, "gap_of_these_bands_eV": 5.14}, "ground_state": {"method": "r²SCAN", "program": "dft", "energy_above_hull_meV_per_atom": 0, "magnetic_order": "none"}, "notes_on_the_results": {"notes": ["The bands are r²SCAN's, corrected by a fit to HSE06's own levels at 58 k-points. Near the edges the fit misses a point that is left out of it by about 4 meV, on average.", "The bands have a gap of 5.14 eV, against a gap of 4.24 eV in r²SCAN with spin–orbit coupling.", "Within 0.3 eV of their bottom, the conduction bands have minima at a point near k = (0.5, 0.25, −0.5) (2 valleys). Here k is in the reciprocal axes of the conventional cell. Valleys with a barrier of under 15 meV between them count as one.", "The highest power factor is sought among the dopings of 10¹⁷ to 10²¹ per cm³ that give the coefficient the carriers' own sign, and leave the Fermi level within 0.5 eV of the gap. At 900 K it is still rising at one of those limits."], "on_the_method": {"known_error": "In our only tests with gaps over 1 eV in r²SCAN, on three oxides and TiCoSb, whose gaps reach 2.2 eV, it fell short of all 14 measured coefficients, typically by a third."}}, "run_times": {"this_property": ["r²SCAN+SOC single point with band energies, 7 runs (10 atoms, 60 k-points): from 8 s (bands at 11 k-points) to 24 s (bands at 109 k-points) on 16 vCPUs (AMD EPYC), summing to 1.7 min.", "Gaussian-process model of a hybrid's correction to the bands, 3 runs: 1 to 2 s each on 4 vCPUs (AMD EPYC), summing to 5 s.", "HSE06+SOC single point with band energies, 2 runs (10 atoms, 24 k-points, light settings): 81 s (bands at 20 k-points) and 88 s (bands at 27 k-points) on 16 vCPUs (AMD EPYC).", "BoltzTraP2, band interpolation and Boltzmann transport (10 atoms, 8 bands, 301 irreducible k-points): 9 s on 4 vCPUs (AMD EPYC).", "BoltzTraP2, band interpolation and search for valleys (10 atoms, 8 bands, 301 irreducible k-points): 5 s on 4 vCPUs (AMD EPYC).", "Together these used 73 vCPU-minutes."]}}